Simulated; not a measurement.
{"formula": "RbPbCl3", "space_group": "R-3", "property": "relaxed structure and formation energy", "method": {"name": "r²SCAN+rVV10", "program": "dft"}, "notes": ["A learned potential took the relaxation's first steps, and DFT finished it. No distortion of lower symmetry was looked for, except any that an order of spins or orbitals brings, so the crystal may be unstable against one.", "The values with spin–orbit coupling rest on a further run, with no atom moved. All the others leave it out. In our tests on four compounds of Pb, formation energies lay 0.12 eV per atom below measured enthalpies on average without the coupling, and 0.03 below with it.", "The hull is built from a list of measured and predicted phases of these elements, in the same method. Most of those were relaxed by a learned potential and then loosely by DFT, which in a few left the potential's cell as it was.", "Without spin–orbit coupling, which lowers free atoms of Tl, Pb, Bi and Po, the cohesive energy is too high.", "The formation energy is relative to bcc Rb, fcc Pb and Cl₂ molecules.", "Without spin–orbit coupling, the gap in r²SCAN+rVV10 of a halide of Tl or Pb is typically about 10% too narrow.", "With spin–orbit coupling a gap in r²SCAN+rVV10 is usually too narrow, so it needn't be nearer the real one than the gap without."], "structure": {"cell": {"a": 7.688, "c": 20.711}, "sites": [["Rb", "6c", 0, 0, 0.1361], ["Pb", "6c", 0, 0, 0.3428], ["Cl", "18f", 0.0286, 0.3997, 0.9215]], "relaxed_in": "r²SCAN+rVV10", "before_relaxation": {"source": "a calculated one from the Alexandria database", "space_group": "R-3", "cell": {"a": 7.781, "c": 21.492}, "sites": [["Rb", "6c", 0, 0, 0.1382], ["Pb", "6c", 0, 0, 0.3411], ["Cl", "18f", 0.028, 0.3972, 0.9237]]}}, "values": {"formation_energy_eV_per_atom": -1.758, "energy_above_hull_meV_per_atom": 60, "cohesive_energy_eV_per_atom": 3.33, "band_gap_eV": 4.02, "gap_is_direct": false, "least_direct_gap_eV": 4.16, "density_g_per_cm3": 3.75, "volume_Å3_per_atom": 35.34, "magnetic_order": "none", "formation_energy_with_spin_orbit_eV_per_atom": -1.695, "band_gap_with_spin_orbit_eV": 3.48, "least_direct_gap_with_spin_orbit_eV": 3.62, "dimensions_of_bonding": 3, "is_polar": false, "nearest_neighbours_Å": {"Pb–Cl": 2.86, "Rb–Cl": 3.2}, "neighbours": {"Rb": "6 Cl (3 at 3.20 and 3 at 3.31 Å) [RbCl₆ octahedron, angles 71 to 107°]", "Pb": "6 Cl (3 at 2.86 and 3 at 2.94 Å) [PbCl₆ octahedron, angles 80 to 99°]", "Cl": "2 Pb at 2.86 and 2.94 Å and 2 Rb at 3.20 and 3.31 Å"}, "lowest_mixture_of_other_formulas": [{"formula": "RbPb2Cl5", "space_group": "P2_1/c", "share_of_atoms": 0.64, "formation_energy_eV_per_atom": -1.698, "structure_is_by_analogy": true}, {"formula": "Rb3PbCl5", "space_group": "Pnma", "share_of_atoms": 0.36, "formation_energy_eV_per_atom": -2.031, "structure_is_from": "the Materials Project"}], "energy_above_that_mixture_meV_per_atom": 60}, "notes_on_the_results": {"notes": ["Through its 6 Cl, Pb shares edges with 3 Pb. That count leaves out Rb.", "Another structure of this formula, one built by analogy with a form of RbPbI₃, in space group Pnma, lies 42 meV per atom below the crystal. That structure has a formation energy of −1.800 eV per atom and 30.1 Å³ per atom, and is listed with 20 atoms in its primitive cell. On its own mesh of k-points, that structure's gap is 3.6 eV in r²SCAN+rVV10.", "No moments survive from a start with parallel spins.", "The band gap is indirect, from Γ to the zone-boundary point k = (0, 0, 1.5). The least direct gap lies at the zone-boundary point k = (0, 0, 1.5). Here k is in the reciprocal axes of the conventional cell."], "on_the_method": {"known_error": "On compounds with a large volume per atom in our tests, it missed measured formation enthalpies by 0.06 eV per atom and volumes by 1.7% on average. Its competing phases and elements may have used any of our builds. Put on one zero, their energies agreed within 0.13 meV per atom in nine of ten, but about one magnetic run in fifty ended in another state."}}, "run_times": {"relaxation_and_ground_state": ["The learned potential PET-MAD, first guess at the structure, which DFT may not use (10 atoms): 11 s on 4 vCPUs (AMD EPYC).", "r²SCAN+rVV10 single point, 2 runs (10 atoms): 7 s (16 k-points) and 21 s (3×3×3 k-mesh, spin-polarised) on 4 vCPUs (Intel Xeon).", "r²SCAN+rVV10 relaxation (10 atoms, 3×3×3 k-mesh, 8 steps): 21 s on 4 vCPUs (Intel Xeon).", "r²SCAN+rVV10 relaxation (10 atoms, 5×5×5 k-mesh, 2 steps): 9 s on 16 vCPUs (Intel Xeon).", "r²SCAN+rVV10 single point with band energies (10 atoms, 3×3×3 k-mesh, bands at 51 k-points): 5 s on 16 vCPUs (AMD EPYC).", "r²SCAN+rVV10 single point with band energies (10 atoms, 3×3×3 k-mesh, bands at 6 k-points): 8 s on 4 vCPUs (Intel Xeon).", "r²SCAN+rVV10+SOC single point with band energies, 2 runs (10 atoms, 16 k-points): 7 s (bands at 9 k-points) and 11 s (with a search for the band edges over many further k-points) on 16 vCPUs (Intel Xeon).", "Together these used 13 vCPU-minutes."]}}